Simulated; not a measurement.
{"formula": "Rh2ZnIn", "space_group": "P4/mmm", "property": "relaxed structure and formation energy", "method": {"name": "r²SCAN", "program": "dft", "known_error": "On alloys and other crystals with few anions or none in our tests, it missed measured formation enthalpies by 0.05 eV per atom and volumes by 1.5% on average. Its competing phases and elements may have used any of our builds. Put on one zero, their energies agreed within 0.13 meV per atom in nine of ten, but about one magnetic run in fifty ended in another state."}, "notes": ["A learned potential took the relaxation's first steps, and DFT finished it. No distortion of lower symmetry was looked for, except any that an order of spins or orbitals brings, so the crystal may be unstable against one.", "The hull is built from a list of measured and predicted phases of these elements, in the same method. Most of those were relaxed by a learned potential and then loosely by DFT, which in a few left the potential's cell as it was.", "In our tests the cohesive energies of 22 transition metals missed by 0.4 eV per atom on average, and a compound carries its elements' errors in proportion.", "The states at the Fermi level are averaged over about 0.1 eV.", "The formation energy is relative to fcc Rh, hcp Zn and tetragonal In."], "caution": "Some of these results are doubtful; see the notes after them.", "structure": {"cell": {"a": 3.105, "c": 6.154}, "sites": [["Rh", "2g", 0, 0, 0.2341], ["Zn", "1c", 0.5, 0.5, 0], ["In", "1d", 0.5, 0.5, 0.5]], "relaxed_in": "r²SCAN", "before_relaxation": {"source": "a calculated one from the Open Quantum Materials Database", "space_group": "P4/mmm", "cell": {"a": 3.137, "c": 6.239}, "sites": [["Rh", "2g", 0, 0, 0.2334], ["Zn", "1c", 0.5, 0.5, 0], ["In", "1d", 0.5, 0.5, 0.5]]}}, "values": {"formation_energy_eV_per_atom": -0.504, "energy_above_hull_meV_per_atom": 0, "cohesive_energy_eV_per_atom": 4.19, "band_gap_eV": 0.0, "states_at_fermi_level_per_eV_per_atom": 0.32, "unenhanced_sommerfeld_coefficient_mJ_per_K2_per_mol_of_atoms": 0.76, "density_g_per_cm3": 10.8, "volume_Å3_per_atom": 14.84, "magnetic_order": "none", "dimensions_of_bonding": 3, "is_polar": false, "nearest_neighbours_Å": {"Rh–Zn": 2.63, "Rh–In": 2.74}, "neighbours": {"Rh": "4 Zn at 2.63 Å, 4 In at 2.74 Å and 5 Rh (1 at 2.88 and 4 at 3.11 Å)", "Zn": "8 Rh at 2.63 Å and 2 In at 3.08 Å", "In": "8 Rh at 2.74 Å, 2 Zn at 3.08 Å and 4 In at 3.11 Å"}, "shortest_distances_of_other_pairs_Å": {"Zn–Zn": 3.11}, "lowest_mixture_of_other_formulas": [{"formula": "Rh3Zn2In", "space_group": "P4/mmm", "share_of_atoms": 0.5, "formation_energy_eV_per_atom": -0.478, "structure_is_from": "Alexandria"}, {"formula": "Rh3ZnIn2", "space_group": "P4/mmm", "share_of_atoms": 0.5, "formation_energy_eV_per_atom": -0.516, "structure_is_from": "Alexandria"}], "energy_above_that_mixture_meV_per_atom": -7}, "notes_on_the_results": {"notes": ["Another structure of this formula, one from the Materials Project in space group Fm-3m, lies 3 meV per atom below the crystal, which counts as a tie, and has nearly the same volume.", "The relaxed crystal is itself among the listed phases, one from OQMD.", "No lower state came from starting with parallel spins."]}, "run_times": {"relaxation_and_ground_state": ["The learned potential PET-MAD, first guess at the structure, which DFT may not use (4 atoms): 15 s on 4 vCPUs (Intel Xeon).", "r²SCAN single point, 4 runs (4 atoms): from 5 s (512 k-points, spin-polarised, light settings) to 7 s (144 k-points, spin-polarised) on 4 vCPUs (AMD EPYC), summing to 24 s.", "r²SCAN relaxation (4 atoms, 576 k-points, 6 steps): 10 s on 4 vCPUs (AMD EPYC).", "r²SCAN relaxation (4 atoms, 3,584 k-points, 5 steps): 12 s on 16 vCPUs (AMD EPYC).", "r²SCAN single point with band energies (4 atoms, 810 k-points, bands at 325 k-points): 8 s on 4 vCPUs (AMD EPYC).", "Together these used 7.0 vCPU-minutes."]}}